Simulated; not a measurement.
{"formula": "GdPdAl", "space_group": "P-62m", "property": "Bader charges", "method": {"name": "r²SCAN, with Bader's analysis of the density", "program": "our DFT code", "known_error": "In our tests on over 100 crystals, our DFT code's and VASP's mean charges of an element differed by 0.01 e in the median, and by about 0.3 e at most, in perchlorates, where our DFT code's match a calculation with all the electrons."}, "notes": ["Sites are numbered by element in the order of the structure's list, and are given only where an element's atoms differ by 0.05 e or more.", "A Bader charge is not an oxidation state: in a salt it's usually smaller, and in an alloy it also counts how the atoms share the space.", "Our own script averages the atoms' charges, and gives any maximum of the density on a bond between two like atoms of a non-metal or metalloid to those atoms.", "Electrons between the atoms, as in an electride, count as an atom's unless the density has a maximum there.", "The remaining notes are on the crystal's structure and ground state.", "A real form can lie above another if it is made at high pressure or temperature. DFT can also misrank two forms, as r²SCAN puts rutile above anatase, and hcp Co above bcc.", "r²SCAN can choose the wrong magnetic order in a metal."], "caution": "The crystal's structure or ground state is in some doubt; see the notes after the results.", "values": {"mean_charges_e": {"Gd": 1.48, "Pd": -2.19, "Al": 0.71}, "charges_of_unlike_sites_e": {"Pd1": -2.88, "Pd2": -1.85}, "mean_basin_volumes_Å3": {"Gd": 17.9, "Pd": 28.2, "Al": 14.5}}, "structure": {"cell": {"a": 7.095, "c": 4.165}, "sites": [["Gd", "3f", 0.4177, 0, 0], ["Pd", "1a", 0, 0, 0], ["Pd", "2d", "1/3", "2/3", 0.5], ["Al", "3g", 0.768, 0, 0.5]], "relaxed_in": "r²SCAN", "starting_structure": "a calculated one from the Materials Project"}, "ground_state": {"method": "r²SCAN", "program": "our DFT code", "energy_above_hull_meV_per_atom": 11, "magnetic_order": "ferromagnetic", "kind_of_order_is_decided_in_this_method": false}, "notes_on_the_results": {"notes": ["The remaining notes are on the crystal's structure and ground state.", "The crystal lies 11 meV per atom above another structure of this formula, one built by analogy with a form of TbPdAl, in space group Pnma.", "The magnetic order is undecided, since the lowest states are too close to rank with confidence."]}, "run_times": {"this_property": ["Our DFT code, r²SCAN single point with Bader charges (9 atoms, 576 k-points, spin-polarised): 2.7 min on 4 vCPUs (AMD EPYC)."]}}